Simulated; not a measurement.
{"formula": "Ba8Bi4O17", "space_group": "P1", "property": "dielectric response", "method": {"name": "r²SCAN perturbation theory, at 0 K", "program": "dft", "known_error": "In our tests of r²SCAN on salts of Pb or Bi, without spin–orbit coupling, the static permittivity was typically 17% from the measured one and up to 68% (12 crystals), and no electronic permittivity under 10 was compared with a measurement."}, "notes": ["r²SCAN can greatly overstate the polar distortion of a salt of Pb or Bi, and the frequencies and the static permittivity may then be well off.", "The indices and the reflectance, at normal incidence, hold well below the gap and above the vibrations, and the polarisability is by Clausius and Mossotti's relation. A single permittivity is a mean over directions, and the single index and the reflectance follow from the mean electronic permittivity. The principal indices are listed lowest first, and the birefringence is their spread.", "Tensors have x along a and y in the plane of a and b, and a Born tensor is that of the atom at its site's listed position, with a row for each direction of the field. An element's sites are numbered in the structure's order.", "The listed frequencies are harmonic, at Γ and transverse, with each degenerate set given once. Stability away from Γ wasn't calculated.", "The static permittivity is for a cell that keeps its shape, so it leaves out any part from a piezoelectric strain.", "The remaining notes are on the crystal's structure and ground state.", "The gap in r²SCAN is typically 20 to 30% too narrow, by our tests."], "caution": "Some of these results are doubtful; see the notes after them.", "structure": {"cell": {"a": 6.281, "b": 6.312, "c": 14.055, "alpha": 102.6, "beta": 102.38, "gamma": 90.25}, "sites": [["Ba", "1a", 0, 0, 0], ["Ba", "1a", 0.0845, 0.6147, 0.1698], ["Ba", "1a", 0.1819, 0.2287, 0.321], ["Ba", "1a", 0.3598, 0.3812, 0.6905], ["Ba", "1a", 0.5073, 0.495, 0.0008], ["Ba", "1a", 0.6472, 0.7251, 0.3207], ["Ba", "1a", 0.7621, 0.3086, 0.4933], ["Ba", "1a", 0.8612, 0.9127, 0.6879], ["Bi", "1a", 0.2684, 0.805, 0.5044], ["Bi", "1a", 0.428, 0.9435, 0.8431], ["Bi", "1a", 0.5946, 0.1034, 0.1624], ["Bi", "1a", 0.9259, 0.4489, 0.8368], ["O", "1a", -0.0025, 0.5995, 0.4333], ["O", "1a", 0.0754, 0.0514, 0.5573], ["O", "1a", 0.0698, 0.5409, 0.987], ["O", "1a", 0.13, 0.6917, 0.8062], ["O", "1a", 0.1727, 0.2149, 0.8156], ["O", "1a", 0.3296, 0.9337, 0.1832], ["O", "1a", 0.4195, 0.3858, 0.1864], ["O", "1a", 0.4231, 0.7881, 0.6467], ["O", "1a", 0.4311, 0.0451, -0.0017], ["O", "1a", 0.4246, 0.0112, 0.4426], ["O", "1a", 0.4478, 0.5578, 0.4385], ["O", "1a", 0.6736, 0.6756, 0.8588], ["O", "1a", 0.7157, 0.1924, 0.8548], ["O", "1a", 0.7522, 0.8179, 0.1253], ["O", "1a", 0.7617, 0.1308, 0.3125], ["O", "1a", 0.783, 0.3551, 0.6841], ["O", "1a", 0.8417, 0.2823, 0.1337]], "relaxed_in": "r²SCAN", "starting_structure": "a calculated one from the Alexandria database"}, "values": {"static_permittivity": 25.0, "electronic_permittivity": 4.78, "ionic_permittivity": 20.3, "refractive_index": 2.19, "principal_refractive_indices": [2.104, 2.223, 2.228], "birefringence": 0.124, "reflectance_below_the_gap": 0.138, "electronic_polarisability_Å3_per_formula_unit": 70.6, "static_permittivity_tensor": [[25.9, 0.3, -1.3], [0.3, 28.2, 0.2], [-1.3, 0.2, 21.1]], "electronic_permittivity_tensor": [[4.96, 0, 0], [0, 4.93, 0.06], [0, 0.06, 4.43]], "born_charges_e": [{"site": "Ba1", "mean": 2.61, "tensor": [[2.97, -0.14, -0.13], [-0.11, 2.47, 0.01], [-0.16, 0.09, 2.39]]}, {"site": "Ba2", "mean": 3.06, "tensor": [[3.32, 0.21, 0.39], [-0.07, 3.31, -0.02], [0.03, -0.05, 2.55]]}, {"site": "Ba3", "mean": 2.79, "tensor": [[2.81, -0.06, -0.05], [-0.12, 2.47, 0.14], [0.17, 0.22, 3.07]]}, {"site": "Ba4", "mean": 2.65, "tensor": [[2.8, 0.24, -0.18], [0.35, 2.85, 0.17], [0, 0.03, 2.31]]}, {"site": "Ba5", "mean": 2.63, "tensor": [[2.59, 0.15, 0.03], [0.23, 2.89, 0.12], [0.18, 0.15, 2.41]]}, {"site": "Ba6", "mean": 2.77, "tensor": [[2.43, -0.01, -0.03], [0.18, 2.82, -0.06], [-0.02, -0.29, 3.07]]}, {"site": "Ba7", "mean": 2.99, "tensor": [[2.81, -0.11, 0.23], [-0.12, 2.85, -0.28], [-0.24, 0.01, 3.31]]}, {"site": "Ba8", "mean": 2.61, "tensor": [[2.9, 0.22, -0.07], [0.03, 2.57, -0.1], [0.1, -0.05, 2.38]]}, {"site": "Bi1", "mean": 3.94, "tensor": [[3.85, -0.2, -0.26], [-0.23, 3.81, 0.34], [-0.08, 0.15, 4.16]]}, {"site": "Bi2", "mean": 4.65, "tensor": [[5.1, -0.18, 0.14], [0.06, 5.02, 0.26], [-0.29, 0.26, 3.82]]}, {"site": "Bi3", "mean": 4.93, "tensor": [[4.5, -0.16, -0.19], [0.01, 4.55, -0.09], [0.37, -0.25, 5.75]]}, {"site": "Bi4", "mean": 5.41, "tensor": [[6.2, 0.31, -0.9], [-0.34, 6.26, 0.13], [0.16, 0.17, 3.77]]}, {"site": "O1", "mean": -2.18, "tensor": [[-2.44, -0.3, -0.37], [-0.3, -1.98, -0.17], [-0.53, -0.26, -2.11]]}, {"site": "O2", "mean": -2.07, "tensor": [[-2.18, 0.4, 0.16], [0.41, -2.13, -0.18], [0.09, -0.09, -1.9]]}, {"site": "O3", "mean": -2.38, "tensor": [[-2.27, 0.02, -0.19], [0.19, -2.09, -0.05], [-0.16, -0.07, -2.77]]}, {"site": "O4", "mean": -2.66, "tensor": [[-3.12, -1.15, 0.23], [-1.18, -3.4, 0.11], [-0.05, 0.02, -1.45]]}, {"site": "O5", "mean": -2.68, "tensor": [[-3.38, 1.12, 0.21], [1.12, -3.12, -0.05], [-0.12, 0.05, -1.56]]}, {"site": "O6", "mean": -2.44, "tensor": [[-2.7, -0.5, 0.11], [-0.54, -2.41, 0], [0.1, 0.03, -2.22]]}, {"site": "O7", "mean": -2.42, "tensor": [[-2.31, 0.51, 0.23], [0.51, -2.74, -0.22], [0.14, -0.28, -2.21]]}, {"site": "O8", "mean": -2.16, "tensor": [[-1.74, -0.04, -0.26], [-0.03, -1.71, 0.27], [-0.41, 0.38, -3.02]]}, {"site": "O9", "mean": -2.47, "tensor": [[-1.73, -0.06, 0.04], [-0.06, -1.51, -0.05], [0.1, -0.11, -4.17]]}, {"site": "O10", "mean": -2.21, "tensor": [[-2.07, -0.36, 0.23], [-0.38, -2.43, 0.34], [0.32, 0.52, -2.14]]}, {"site": "O11", "mean": -2.33, "tensor": [[-2.27, 0.36, 0.26], [0.37, -2.38, -0.27], [0.38, -0.4, -2.33]]}, {"site": "O12", "mean": -2.69, "tensor": [[-3.36, 1.36, 0.23], [1.44, -3.24, -0.18], [0.02, -0.14, -1.48]]}, {"site": "O13", "mean": -2.66, "tensor": [[-3.12, -1.3, 0.33], [-1.27, -3.35, 0.09], [0.16, 0.13, -1.5]]}, {"site": "O14", "mean": -2.37, "tensor": [[-2.35, 0.45, 0.07], [0.5, -2.74, -0.22], [0.08, -0.21, -2.03]]}, {"site": "O15", "mean": -2.56, "tensor": [[-2.17, -0.22, -0.25], [-0.26, -2.01, 0.04], [-0.26, 0.04, -3.51]]}, {"site": "O16", "mean": -2.4, "tensor": [[-2.44, -0.03, -0.13], [0.12, -2.19, -0.05], [-0.14, -0.03, -2.58]]}, {"site": "O17", "mean": -2.37, "tensor": [[-2.64, -0.51, 0.1], [-0.52, -2.44, -0.05], [0.05, 0.01, -2.02]]}], "infrared_active_frequencies_cm-1": [36, 44, 48, 52, 58, 60, 68, 70, 72, 74, 79, 82, 83, 88, 91, 92, 94, 96, 98, 101, 102, 103, 106, 109, 113, 115, 116, 118, 123, 125, 128, 129, 133, 138, 141, 147, 150, 163, 169, 173, 187, 192, 197, 204, 209, 213, 217, 221, 230, 232, 245, 250, 260, 272, 275, 278, 285, 297, 300, 303, 310, 319, 329, 337, 352, 361, 372, 384, 385, 436, 458, 469, 488, 497, 500, 518, 524, 537, 538, 544, 560, 590, 600, 619], "permittivity_that_each_adds": [0.24, 0.38, 0.18, 0.24, 0.77, 0.73, 0.29, 0.4, 0.08, 0.05, 0.33, 0.42, 0.3, 0.29, 0.13, 0.33, 0.21, 0.09, 0.04, 0.26, 0.24, 0.42, 0.72, 0.22, 0.17, 0.92, 0.65, 0.8, 0.11, 0.35, 0.47, 0.47, 1.15, 0.04, 0.36, 0.4, 0.07, 0.4, 0.2, 0.02, 0.04, 0.04, 0.01, 0.1, 0.15, 0.11, 0.31, 0.25, 0.22, 0.92, 0.78, 0.9, 0.34, 0.1, 0.25, 0.15, 0.12, 0.08, 0.07, 0.09, 0.08, 0.01, 0.01, 0.02, 0.06, 0.02, 0.2, 0.0, 0.18, 0.01, 0.17, 0.01, 0.04, 0.07, 0.09, 0.08, 0.07, 0.01, 0.14, 0.02, 0.04, 0.01, 0.0, 0.0], "other_optical_frequencies_cm-1": [], "highest_polar_longitudinal_frequency_cm-1": 621}, "ground_state": {"method": "r²SCAN", "program": "dft", "energy_above_hull_meV_per_atom": 12, "magnetic_order": "none"}, "notes_on_the_results": {"notes": ["The k-mesh may be coarse for the vibrations. It wasn't refined further, since a small error in their forces would change the static permittivity by under 4%.", "Of the 20.3 that the ions add to the mean permittivity, 1.15 comes from the vibration at 133 cm⁻¹ (kinetic energy 44% Ba, 33% Bi and 23% O). The lowest vibration that adds 0.1 or more is at 36 cm⁻¹ (54% Ba, 24% O and 23% Bi), and adds 0.24. The polar vibrations' mean frequency, weighted by what each adds and taken over inverse squares, is 98 cm⁻¹.", "The lowest optical vibration's kinetic energy is 54% Ba, 24% O and 23% Bi, and the highest one's 100% O.", "With so narrow a gap the electronic permittivity can be far off."]}, "run_times": {"this_property": ["r²SCAN DFPT Γ-point phonons, permittivity and Born charges with their ground state (29 atoms, 32 k-points, further k-points of its own for the field's response): 8.9 min on 16 vCPUs (AMD EPYC)."]}}